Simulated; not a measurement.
{"formula": "Sc3Mg2Ru", "space_group": "P4/mmm", "property": "optical response and colour of a metal", "method": {"name": "r²SCAN", "program": "dft", "known_error": "In our tests on 21 metals, its reflectance near 633 nm missed the measured one by 4 percentage points in the median, but by 19 to 28 in copper, TiN and AuAl₂, and in an earlier test by 38 in VN."}, "notes": ["The spectrum is that of independent particles, without local fields or spin–orbit coupling. The free electrons' damping isn't calculated, but taken as 0.1 eV. The transitions between bands are smeared by 0.1 eV, and their lifetimes, which would smooth peaks and dips, are left out.", "A reflectance is a flat surface's at normal incidence, and the colour is that of its mirror reflection in daylight. They and ε are means over polarisations. The film is free-standing and has that mean ε, and the sunlight is AM1.5G. The sphere is far smaller than the wavelength, and a value for a range is a mean over photon energy.", "The lowest plasmon is taken as the first energy at which ε₁ rises through zero with an ε₂ under 2, or under 5 if that zero is sharp. The strongest peak of energy loss can lie far higher. Over 8 eV ε₁ often grazes zero, so the plasmon can be many eV wide, and another zero could have counted. Its energy hasn't been tested against measurement."], "values": {"unscreened_plasma_energy_of_free_electrons_eV": 3.25, "least_unscreened_plasma_energy_over_polarisations_eV": 2.88, "polarisation_of_plasmon_and_onset": "across c", "lowest_plasmon_eV": 12.14, "interband_onset_eV": null, "reflectance_percent": {"450 nm": 50, "550 nm": 49, "633 nm": 55, "650 nm": 56}, "permittivity_at_633_nm": {"ε1": -3.0, "ε2": 16}, "interband_ε2": {"0.5 eV": 65, "0.75 eV": 56, "1 eV": 28, "1.25 eV": 21, "1.5 eV": 23, "2 eV": 16, "3 eV": 10, "5 eV": 7.5}, "plasmonic_quality_−ε1/ε2_at_633_nm": 0.18, "colour_CIELAB": {"L*": 77, "a*": 2, "b*": 1, "C*": 2}, "sunlight_absorbed_by_an_opaque_piece_percent": 43, "daylight_through_a_10_nm_film_percent": 29, "width_of_hyperbolic_range_eV": 0.0, "absorption_of_a_small_sphere_in_water_um2_per_um3": {"400 to 700 nm": 20, "700 to 1350 nm": 6.0}, "mean_interband_ε2_from_800_to_2500_nm": 36}, "structure": {"cell": {"a": 3.253, "c": 12.044}, "sites": [["Sc", "1a", 0, 0, 0], ["Sc", "2g", 0, 0, 0.3745], ["Mg", "2h", 0.5, 0.5, 0.1821], ["Ru", "1d", 0.5, 0.5, 0.5]], "relaxed_in": "r²SCAN", "starting_structure": "a calculated one from the Alexandria database"}, "ground_state": {"method": "r²SCAN", "program": "dft", "energy_above_hull_meV_per_atom": 0, "magnetic_order": "none"}, "notes_on_the_results": {"notes": ["The free electrons' plasma energy is 3.25 eV (3.4 across c and 2.9 along c). The plasmon is given for light polarised across c, where the crystal conducts best. That polarisation's ε₁ first rises through zero at 0.56 eV, but with an ε₂ of 45 that is too damped to count as a plasmon. The lowest zero that is sharp, or has little loss, is the plasmon at 12.14 eV.", "For light polarised across c, the ε₂ of the transitions between bands is already over 1 at 0.3 eV, the lowest energy that is looked at, so no onset is given. A clear window, in which it stays under 1 just above the plasmon, is looked for only where the plasmon lies under 5 eV.", "The absorption of a small sphere of it in water has no strong, clear peak between 0.5 and 5 eV, but rises to 73 μm² per μm³ by 5 eV. The sphere's plasmon needs ε₁ near −3.5 and a small ε₂.", "From 1.24 eV to 1.72 eV, ε₁ is negative for one polarisation and positive for another, and that is the widest of several such stretches. But to count as hyperbolic it has to be larger in size than ε₂ in both, and no such range is 0.05 eV wide. Within that stretch it comes nearest at 1.40 eV, where ε is 4.0 + 22i across c and −6.8 + 23i along c."]}, "run_times": {"this_property": ["r²SCAN single point with independent-particle optics (6 atoms, 484 k-points, 57 empty bands, k·p interpolation between the k-points): 5.4 min on 4 vCPUs (AMD EPYC)."]}}